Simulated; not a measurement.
{"formula": "YTaO4", "space_group": "P2/c", "property": "point defect", "of": {"defect": "Zr on Y's site"}, "method": {"name": "HSE06 supercell at one k-point, with the atoms held where r²SCAN left them after a search in PBEsol, and corrected for its size", "program": "VASP 6.6.1, with our DFT code for the band gap and the permittivities, and pydefect 0.10.1 for the correction", "known_error": "Twenty donors' levels were 0.13 eV from measured ones on average, but the eight deeper than 0.1 eV were 0.3 off and the worst 1.2."}, "notes": ["Charges from +1 to −1 were calculated, in a supercell of 72 atoms whose images lie 9.5 Å apart. There, at one mean-value k-point, away from Γ, VASP relaxed nine defect structures with PBEsol, and then, with r²SCAN, the best at each charge that the defect held. A relaxation stops, often at its first step in the second functional, once it is predicted to gain under 4 meV more in the first or 8 meV in the second, and that gain is counted. One that runs out of steps may have up to 50 meV left. The size correction (after Kumagai and Oba) uses a static permittivity of 13 to 21 by axis.", "Where Zr has a partly filled d or f shell, its levels are less sure, since its structures and spins are r²SCAN's, and a hybrid too can misplace such a shell.", "Only the nearest neighbours are listed, so longer bonds may be left out.", "In such a compound of Ta, HSE06's gap may be too wide as well as too narrow, and the levels' depths err with it.", "The remaining notes are on the crystal's structure and ground state.", "In a wide-gap oxide of Ti, V, Nb, Ta, Mo or W, the gap in r²SCAN is typically 0 to 15% below the measured edge of absorption, by our tests."], "caution": "Some of these results are doubtful; see the notes after them.", "values": {"host_band_gap_eV": 5.67, "stable_charges": null, "transition_levels": [{"charges": "+1/0", "above_valence_band_eV": null, "below_conduction_band_eV": null}, {"charges": "0/-1", "above_valence_band_eV": null, "below_conduction_band_eV": null}]}, "structure": {"cell": {"a": 5.115, "b": 5.459, "c": 5.305, "beta": 96.46}, "sites": [["Y", "2e", 0, 0.234, 0.25], ["Ta", "2f", 0.5, 0.6947, 0.25], ["O", "4g", 0.2512, 0.0841, 0.5994], ["O", "4g", 0.2683, 0.4367, 0.9925]], "relaxed_in": "r²SCAN", "starting_structure": "a measured one from the Crystallography Open Database"}, "ground_state": {"method": "r²SCAN", "program": "our DFT code", "energy_above_hull_meV_per_atom": 0, "magnetic_order": "none"}, "notes_on_the_results": {"notes": ["VASP then ran HSE06 on four of the defect's structures and on the perfect cell, with the atoms held. Those are the states that were stable in r²SCAN or might become so, and the hybrid hasn't tested any other charge. The valence-band top is the perfect cell's highest level, moved by r²SCAN's step from its k-point to the true top, and the gap of 5.7 eV is HSE06's by our DFT code. These values leave out spin–orbit coupling, which narrows the ground state's gap by 0.03 eV.", "As the Fermi level rises through the gap, the defect's charge seems to go from +1 to 0, then −1. (+1/0) isn't settled: at a charge of 0, the study in r²SCAN, with self-interaction taken out, traps its electron, and the hybrid binds it less than that study does, and by under 0.6 eV if at all, on a structure from that study. Whatever that state's energy, the charges +1 and −1 cross 5.23 eV above the valence-band top and 0.44 eV below the conduction-band bottom, so the donor level is at least that deep. (0/−1) isn't settled: at a charge of 0, the study in r²SCAN, with self-interaction taken out, traps its electron, and the hybrid binds it less than that study does, and by under 0.6 eV if at all, on a structure from that study. The charge of −1 may not be stable at all, since the state at a charge of 0 may lie lower.", "Counting from the valence-band top, the study from r²SCAN's energies, in the same gap, has (+1/0) at 4.77 eV; (0/−1) unsettled at 5.56 eV. That study's energy at a charge of 0 isn't plain r²SCAN's, whose self-interaction tends to spread a carrier. The trapped electron's energy is taken from its orbital, as calculated in the same structure without that carrier.", "At a charge of +1, it has 8 O at 2.14 to 2.46 Å, where Y had 8 O at 2.29 to 2.52 Å. At a charge of −1, it has 7 O at 2.09 to 2.38 Å, where Y had 8 O at 2.29 to 2.52 Å (of which 1 O is now 2.86 Å away), and lies 0.3 Å off the site.", "With self-interaction taken out, the study in r²SCAN traps an electron 0.90 eV from the conduction-band bottom, at a charge of 0. Methods can differ by half an eV or more on such a carrier, even on one structure.", "These further numbers aren't settled. A state at a charge of 0 isn't counted, since a carrier is bound less than in r²SCAN with its self-interaction taken out. If it is counted, then by HSE06's own states, at +1, 0 and −1, (+1/0) lies 0.58 eV below the conduction-band bottom, and (0/−1) lies 0.31 eV below the conduction-band bottom."]}, "run_times": {"this_property": ["Our DFT code, r²SCAN single point (12 atoms, 72 k-points): 7 s on 4 vCPUs (AMD EPYC).", "Our DFT code, HSE06 single point with band energies (12 atoms, 40 k-points, bands at 4 k-points): 84 s on 16 vCPUs (Intel Xeon).", "Our DFT code, r²SCAN single point with band energies (12 atoms, 126 k-points, bands at 4 k-points): 8 s on 4 vCPUs (AMD EPYC).", "Our DFT code, r²SCAN DFPT Γ-point phonons, permittivity and Born charges with their ground state (12 atoms, 72 k-points, further k-points of its own for the field's response): 16 s on 16 vCPUs (AMD EPYC).", "pydefect, finite-size charge corrections, 18 runs: 2 to 4 s each on 4 vCPUs, summing to 49 s.", "Its runs, timed or not, include those on the perfect crystal, and the semilocal search for the defect's structures."]}}